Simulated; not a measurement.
{"material": "amorphous Hf₀.₅Si₀.₅O₁.₂₂N₀.₅₂ on Si", "family": "amorphous insulators on silicon, germanium and other cubic channels", "design": {"channel": "Si", "host": "Si", "guest": "Hf", "share": 0.5, "nitrogen": 0.3}, "what": "one periodic stack of amorphous Hf₀.₅Si₀.₅O₁.₂₂N₀.₅₂ and Si(001), with two interfaces", "formula": "Hf23N28O66Si111", "method": "A stack is periodic, with two abrupt interfaces on Si(001), and has no native oxide, interlayer, hydrogen or fixed charge. The insulator has just enough extra anions to take the electrons of the faces' cut bonds. The insulator was melted and quenched between the faces by the learned potential PET-MAD, with every mass set to 25 u, under restraints that keep the channel whole, its back bonds free of anions, the anions apart and the film unpolarised. Then r²SCAN relaxed it for up to about eight steps at one k-point, with the channel's inner planes held, and lined up the two sides by the potentials at their atoms. The insulator's edges are medians over 6 cells of the glass alone, which PET-MAD quenched and r²SCAN relaxed. They are from PBE0 with 1/ε∞ of exact exchange, in one snapshot of PET-MAD's zero-point and 300 K vibrations. The channel's edges are HSE06's at r²SCAN's lattice, with the valence edge raised as spin–orbit coupling raises r²SCAN's. The code is our DFT code, but for the channel's lattice and spin–orbit shift and the glass's ε∞, which are VASP's.", "check_against_measurements": {"summary": "This method failed its check, against internal photoemission from one group on 12 channels and photoemission from seven groups on silicon. Between channels, a change in the insulator's conduction edge over the channel's valence edge was 0.68 eV off (root mean square), where 0.5 was allowed and predicting no change gives 0.70. A change of insulator was 0.69 eV off for electrons, against 0.64, and 0.87 for holes, against 0.92. Without silica, both were about twice as far off as predicting no change. Against internal photoemission, the conduction edges of insulators other than silica lay 0.5 eV too low on silicon, on average, and 0.5 eV too high on germanium. Barriers for holes were 0.7 eV too high on average, and Al₂O₃'s and HfO₂'s on silicon 0.9 to 2.3 eV too high. Nine of the alloy channels weren't compared, SiGe among them. The channel's gap, which the barrier for electrons subtracts, is unchecked, as are the density, the permittivity and the bonds.", "properties": {}}, "caveats": ["The potential feels no long-range field, and it sets where the ions near the interface end up, and so the interface's dipole. Melting eight pairs again in r²SCAN moved their mean barriers by up to 0.7 eV, and the standard errors leave that out.", "A stack has a gap if r²SCAN gives it over 0.3 eV at its one k-point. The others are averaged in, and the mean is unsound if they are the majority.", "By our own rule, a cell is partly crystallised if its cations' strongest Bragg peak is over half a perfect crystal's. Glassy ones have 0.15 to 0.4 of it, and some lie between.", "The hybrid's gaps of these glasses can miss those of real films by about 2 eV either way. Silica's is 9.9 eV against a measured 8.9 (Afanas'ev and Stesmans, 2000)."], "against_photoemission": "This very pair wasn't compared. In the check's Si₀.₅₇Hf₀.₄₃O₁.₂₆N₀.₄₉ on Si, the insulator's conduction edge over the channel's valence edge is 0.38 eV above one group's measured value, and the barrier for holes is 0.60 eV above one group's measured value. Nitrogen moves the valence edge, and this design may miss by another amount.", "this_stack": {"electron_barrier_ev": 1.653, "hole_barrier_ev": 2.717, "r2scan_gap_at_one_k_point_ev": 0.352}, "mean_of_all_stacks": {"electron_barrier_ev": 1.507, "hole_barrier_ev": 2.865, "percent_with_a_gap": 80.0}, "partly_crystallised": false, "strongest_bragg_peak_of_the_cations": 0.173, "mean_atom_of_the_channel_faces": {"bonds_to_insulator_anions": 1.938, "bonds_to_insulator_cations": 0.0, "bonds_along_the_face": 0.0, "share_with_under_four_bonds": 0.062}, "largest_force_left_ev_angstrom": 0.044, "quench_ps": 13.8, "structure_from_learned_potential": {"lattice_angstrom": [[10.88, 0.0, 0.0], [0.0, 10.88, 0.0], [0.0, 0.0, 32.204]], "sites_fractional": [["Si", 0.0216, 0.0236, 0.4168], ["Si", 0.2288, 0.2266, 0.4233], ["Si", 0.018, 0.5245, 0.4282], ["Si", 0.2333, 0.7325, 0.4226], ["Si", 0.5199, 0.0044, 0.4114], ["Si", 0.7082, 0.2244, 0.42], ["Si", 0.5063, 0.529, 0.4231], ["Si", 0.7056, 0.7247, 0.4329], ["Si", 0.1206, 0.3763, 0.3841], ["Si", 0.3732, 0.1274, 0.3789], ["Si", 0.1252, 0.8743, 0.3799], ["Si", 0.3715, 0.6286, 0.3781], ["Si", 0.6188, 0.3839, 0.3806], ["Si", 0.8679, 0.1282, 0.3808], ["Si", 0.6411, 0.8663, 0.3773], ["Si", 0.8605, 0.6218, 0.3881], ["Si", 0.9994, 0.2523, 0.3393], ["Si", 0.249, 0.0004, 0.3374], ["Si", 0.9897, 0.7467, 0.3411], ["Si", 0.2479, 0.4966, 0.3386], ["Si", 0.4979, 0.2558, 0.3379], ["Si", 0.756, 0.9987, 0.3366], ["Si", 0.5014, 0.7511, 0.3374], ["Si", 0.7521, 0.4999, 0.3392], ["Si", 0.125, 0.125, 0.2956], ["Si", 0.375, 0.375, 0.2956], ["Si", 0.125, 0.625, 0.2956], ["Si", 0.375, 0.875, 0.2956], ["Si", 0.625, 0.125, 0.2956], ["Si", 0.875, 0.375, 0.2956], ["Si", 0.625, 0.625, 0.2956], ["Si", 0.875, 0.875, 0.2956], ["Si", 0.0, 0.0, 0.2534], ["Si", 0.25, 0.25, 0.2534], ["Si", 0.0, 0.5, 0.2534], ["Si", 0.25, 0.75, 0.2534], ["Si", 0.5, 0.0, 0.2534], ["Si", 0.75, 0.25, 0.2534], ["Si", 0.5, 0.5, 0.2534], ["Si", 0.75, 0.75, 0.2534], ["Si", 0.125, 0.375, 0.2111], ["Si", 0.375, 0.125, 0.2111], ["Si", 0.125, 0.875, 0.2111], ["Si", 0.375, 0.625, 0.2111], ["Si", 0.625, 0.375, 0.2111], ["Si", 0.875, 0.125, 0.2111], ["Si", 0.625, 0.875, 0.2111], ["Si", 0.875, 0.625, 0.2111], ["Si", 0.0, 0.25, 0.1689], ["Si", 0.25, 0.0, 0.1689], ["Si", 0.0, 0.75, 0.1689], ["Si", 0.25, 0.5, 0.1689], ["Si", 0.5, 0.25, 0.1689], ["Si", 0.75, 0.0, 0.1689], ["Si", 0.5, 0.75, 0.1689], ["Si", 0.75, 0.5, 0.1689], ["Si", 0.125, 0.125, 0.1267], ["Si", 0.375, 0.375, 0.1267], ["Si", 0.125, 0.625, 0.1267], ["Si", 0.375, 0.875, 0.1267], ["Si", 0.625, 0.125, 0.1267], ["Si", 0.875, 0.375, 0.1267], ["Si", 0.625, 0.625, 0.1267], ["Si", 0.875, 0.875, 0.1267], ["Si", 0.0017, 0.9967, 0.0859], ["Si", 0.2463, 0.2584, 0.0826], ["Si", 0.005, 0.496, 0.0824], ["Si", 0.2546, 0.7469, 0.0832], ["Si", 0.5004, 0.0016, 0.0829], ["Si", 0.7498, 0.2494, 0.0836], ["Si", 0.5007, 0.5002, 0.0848], ["Si", 0.7512, 0.7491, 0.0845], ["Si", 0.128, 0.3825, 0.0341], ["Si", 0.3764, 0.1342, 0.0422], ["Si", 0.1314, 0.8781, 0.0433], ["Si", 0.3777, 0.6189, 0.0401], ["Si", 0.6307, 0.3835, 0.0422], ["Si", 0.8723, 0.1141, 0.044], ["Si", 0.6319, 0.8775, 0.0414], ["Si", 0.8761, 0.6206, 0.0426], ["Si", 0.9997, 0.2286, 0.0022], ["Si", 0.2225, 0.0363, 0.0032], ["Si", 0.9907, 0.7624, 0.0052], ["Si", 0.2896, 0.4874, 0.9875], ["Si", 0.4915, 0.2754, 0.0016], ["Si", 0.7834, 0.9655, 0.9968], ["Si", 0.5267, 0.7298, 0.0039], ["Si", 0.7352, 0.5246, 0.9963], ["N", 0.0832, 0.1033, 0.5785], ["Si", 0.3255, 0.3738, 0.6566], ["Si", 0.2827, 0.6067, 0.8864], ["Hf", 0.1054, 0.274, 0.6109], ["O", 0.1295, 0.6778, 0.6347], ["O", 0.101, 0.1578, 0.9005], ["N", 0.9472, 0.9188, 0.7807], ["O", 0.6723, 0.7741, 0.6182], ["Hf", 0.7187, 0.8131, 0.674], ["Hf", 0.3328, 0.5583, 0.5684], ["O", 0.9941, 0.4885, 0.4764], ["O", 0.1949, 0.8661, 0.5873], ["N", 0.8917, 0.3158, 0.8844], ["O", 0.8998, 0.6331, 0.5706], ["O", 0.0488, 0.7032, 0.9632], ["Hf", 0.7912, 0.5362, 0.7168], ["N", 0.9823, 0.689, 0.8093], ["O", 0.5167, 0.9787, 0.5061], ["N", 0.254, 0.5607, 0.94], ["O", 0.424, 0.0444, 0.8029], ["O", 0.7911, 0.1558, 0.5972], ["N", 0.5796, 0.2348, 0.9591], ["O", 0.9977, 0.791, 0.514], ["N", 0.2187, 0.257, 0.6615], ["Si", 0.6118, 0.3993, 0.6573], ["O", 0.3777, 0.4342, 0.5273], ["Si", 0.9012, 0.393, 0.933], ["O", 0.2838, 0.4802, 0.6897], ["O", 0.6349, 0.6344, 0.9839], ["Hf", 0.0375, 0.8126, 0.8526], ["N", 0.6198, 0.1783, 0.7166], ["O", 0.5453, 0.529, 0.9089], ["Hf", 0.7373, 0.1851, 0.9322], ["O", 0.1379, 0.2999, 0.7398], ["Si", 0.4593, 0.0352, 0.6063], ["O", 0.095, 0.0847, 0.7137], ["Hf", 0.5197, 0.1363, 0.8515], ["N", 0.8413, 0.1807, 0.7516], ["O", 0.7487, 0.3249, 0.6669], ["O", 0.8877, 0.8598, 0.9896], ["N", 0.7531, 0.004, 0.9461], ["O", 0.1849, 0.5477, 0.7766], ["O", 0.0201, 0.4804, 0.9322], ["N", 0.7079, 0.1383, 0.5185], ["O", 0.2838, 0.4227, 0.6103], ["N", 0.7171, 0.0673, 0.8694], ["Hf", 0.8037, 0.1556, 0.6897], ["Si", 0.5736, 0.1089, 0.4923], ["N", 0.2831, 0.8544, 0.6708], ["O", 0.9459, 0.173, 0.4965], ["O", 0.7846, 0.4783, 0.9496], ["Si", 0.7636, 0.9347, 0.8972], ["O", 0.3515, 0.277, 0.8058], ["N", 0.3686, 0.2383, 0.8839], ["N", 0.4741, 0.3191, 0.6653], ["O", 0.0349, 0.8933, 0.6428], ["Hf", 0.4691, 0.8009, 0.4908], ["O", 0.157, 0.5988, 0.5466], ["Hf", 0.3389, 0.8738, 0.8386], ["N", 0.8245, 0.9423, 0.5668], ["O", 0.9664, 0.4955, 0.6979], ["O", 0.7287, 0.4001, 0.7548], ["N", 0.3869, 0.7199, 0.8719], ["Si", 0.0323, 0.2463, 0.868], ["Si", 0.2905, 0.3346, 0.849], ["O", 0.4307, 0.4226, 0.4499], ["Si", 0.7234, 0.0611, 0.5641], ["Si", 0.1216, 0.6788, 0.783], ["Hf", 0.8279, 0.781, 0.5346], ["Hf", 0.1781, 0.7798, 0.523], ["Hf", 0.2629, 0.0757, 0.9049], ["O", 0.766, 0.7844, 0.4747], ["O", 0.193, 0.0923, 0.7928], ["O", 0.4283, 0.9957, 0.8797], ["Hf", 0.9675, 0.6014, 0.6303], ["O", 0.9584, 0.1887, 0.6466], ["N", 0.8413, 0.3625, 0.5383], ["N", 0.5728, 0.6501, 0.4497], ["O", 0.2816, 0.9997, 0.9583], ["N", 0.133, 0.6652, 0.883], ["Hf", 0.5387, 0.7086, 0.9101], ["O", 0.8068, 0.7146, 0.7419], ["O", 0.1936, 0.989, 0.5209], ["O", 0.6337, 0.5211, 0.6857], ["N", 0.2779, 0.7709, 0.4701], ["N", 0.8962, 0.2669, 0.9639], ["N", 0.4666, 0.0504, 0.6598], ["Hf", 0.1359, 0.4714, 0.7235], ["Hf", 0.1144, 0.1656, 0.5128], ["Hf", 0.012, 0.0843, 0.7699], ["N", 0.394, 0.3763, 0.9752], ["O", 0.363, 0.7313, 0.54], ["O", 0.6335, 0.2202, 0.8018], ["Si", 0.931, 0.7726, 0.7658], ["O", 0.1247, 0.12, 0.4402], ["O", 0.7705, 0.297, 0.4592], ["Si", 0.1033, 0.6048, 0.931], ["O", 0.2138, 0.782, 0.8037], ["O", 0.8999, 0.8834, 0.8841], ["N", 0.3376, 0.091, 0.5833], ["O", 0.9692, 0.1682, 0.8294], ["Si", 0.4771, 0.1747, 0.6935], ["O", 0.1117, 0.131, 0.9892], ["O", 0.4808, 0.2262, 0.4997], ["O", 0.4625, 0.8739, 0.611], ["O", 0.1409, 0.3326, 0.8489], ["O", 0.6689, 0.8207, 0.8907], ["O", 0.604, 0.7659, 0.543], ["N", 0.9816, 0.4256, 0.6083], ["Si", 0.3933, 0.3407, 0.4898], ["O", 0.1218, 0.6308, 0.4267], ["Si", 0.8156, 0.2475, 0.5045], ["N", 0.6085, 0.1114, 0.4393], ["Si", 0.1693, 0.8238, 0.6395], ["O", 0.4701, 0.7814, 0.9604], ["Hf", 0.9981, 0.4781, 0.5389], ["O", 0.0573, 0.7193, 0.7382], ["O", 0.3256, 0.4764, 0.8621], ["O", 0.6305, 0.2785, 0.8798], ["Hf", 0.8077, 0.3396, 0.6001], ["Si", 0.4265, 0.8942, 0.6667], ["O", 0.1935, 0.9354, 0.8681], ["N", 0.3475, 0.1631, 0.7279], ["O", 0.5897, 0.054, 0.5845], ["O", 0.4736, 0.6301, 0.6012], ["Hf", 0.9401, 0.0199, 0.6135], ["Hf", 0.4903, 0.36, 0.9189], ["O", 0.4532, 0.8953, 0.4363], ["Si", 0.1976, 0.1915, 0.7086], ["Si", 0.6953, 0.2515, 0.7557], ["Hf", 0.7886, 0.2148, 0.839], ["O", 0.8008, 0.98, 0.6668], ["O", 0.8291, 0.6623, 0.6652], ["O", 0.544, 0.8305, 0.6906], ["O", 0.1164, 0.3262, 0.5448], ["Si", 0.3265, 0.1437, 0.7801], ["O", 0.6448, 0.4202, 0.6083], ["Si", 0.5487, 0.7542, 0.5903], ["Si", 0.2149, 0.0121, 0.5723], ["O", 0.2605, 0.2692, 0.4737]]}, "structure_after_r2scan": {"lattice_angstrom": [[10.88, 0.0, 0.0], [0.0, 10.88, 0.0], [0.0, 0.0, 32.204]], "sites_fractional": [["Si", 0.026, 0.0366, 0.41], ["Si", 0.2285, 0.2307, 0.423], ["Si", 0.0168, 0.5253, 0.4274], ["Si", 0.2313, 0.7331, 0.4228], ["Si", 0.5173, 0.006, 0.4119], ["Si", 0.7038, 0.2269, 0.4207], ["Si", 0.5059, 0.5297, 0.4233], ["Si", 0.7042, 0.7267, 0.4322], ["Si", 0.1205, 0.3793, 0.384], ["Si", 0.3717, 0.1288, 0.3795], ["Si", 0.1245, 0.8746, 0.3792], ["Si", 0.3693, 0.6292, 0.379], ["Si", 0.6178, 0.3855, 0.3808], ["Si", 0.8586, 0.1307, 0.3801], ["Si", 0.6376, 0.8682, 0.3776], ["Si", 0.858, 0.6217, 0.3885], ["Si", 0.0007, 0.2511, 0.3396], ["Si", 0.2499, 0.0025, 0.3371], ["Si", 0.9883, 0.7459, 0.3409], ["Si", 0.2485, 0.4979, 0.3383], ["Si", 0.4978, 0.2558, 0.338], ["Si", 0.7533, 0.9963, 0.336], ["Si", 0.5005, 0.7501, 0.3375], ["Si", 0.7518, 0.4994, 0.339], ["Si", 0.125, 0.125, 0.2956], ["Si", 0.375, 0.375, 0.2956], ["Si", 0.125, 0.625, 0.2956], ["Si", 0.375, 0.875, 0.2956], ["Si", 0.625, 0.125, 0.2956], ["Si", 0.875, 0.375, 0.2956], ["Si", 0.625, 0.625, 0.2956], ["Si", 0.875, 0.875, 0.2956], ["Si", 0.0, 0.0, 0.2534], ["Si", 0.25, 0.25, 0.2534], ["Si", 0.0, 0.5, 0.2534], ["Si", 0.25, 0.75, 0.2534], ["Si", 0.5, 0.0, 0.2534], ["Si", 0.75, 0.25, 0.2534], ["Si", 0.5, 0.5, 0.2534], ["Si", 0.75, 0.75, 0.2534], ["Si", 0.125, 0.375, 0.2111], ["Si", 0.375, 0.125, 0.2111], ["Si", 0.125, 0.875, 0.2111], ["Si", 0.375, 0.625, 0.2111], ["Si", 0.625, 0.375, 0.2111], ["Si", 0.875, 0.125, 0.2111], ["Si", 0.625, 0.875, 0.2111], ["Si", 0.875, 0.625, 0.2111], ["Si", 0.0, 0.25, 0.1689], ["Si", 0.25, 0.0, 0.1689], ["Si", 0.0, 0.75, 0.1689], ["Si", 0.25, 0.5, 0.1689], ["Si", 0.5, 0.25, 0.1689], ["Si", 0.75, 0.0, 0.1689], ["Si", 0.5, 0.75, 0.1689], ["Si", 0.75, 0.5, 0.1689], ["Si", 0.125, 0.125, 0.1267], ["Si", 0.375, 0.375, 0.1267], ["Si", 0.125, 0.625, 0.1267], ["Si", 0.375, 0.875, 0.1267], ["Si", 0.625, 0.125, 0.1267], ["Si", 0.875, 0.375, 0.1267], ["Si", 0.625, 0.625, 0.1267], ["Si", 0.875, 0.875, 0.1267], ["Si", 0.0021, 0.9958, 0.086], ["Si", 0.2472, 0.2576, 0.0827], ["Si", 0.0054, 0.4956, 0.0828], ["Si", 0.2549, 0.7466, 0.0835], ["Si", 0.5001, 0.0017, 0.0834], ["Si", 0.7498, 0.2496, 0.0842], ["Si", 0.5014, 0.4997, 0.085], ["Si", 0.7511, 0.749, 0.0849], ["Si", 0.1291, 0.3829, 0.0343], ["Si", 0.3771, 0.1331, 0.0421], ["Si", 0.132, 0.8768, 0.0431], ["Si", 0.3775, 0.6179, 0.0405], ["Si", 0.6308, 0.3822, 0.0422], ["Si", 0.8713, 0.1146, 0.0448], ["Si", 0.6311, 0.8783, 0.0421], ["Si", 0.8761, 0.62, 0.0433], ["Si", 0.0007, 0.2284, 0.0038], ["Si", 0.222, 0.0362, 0.0035], ["Si", 0.9895, 0.7622, 0.0059], ["Si", 0.2905, 0.487, 0.9879], ["Si", 0.491, 0.2753, 0.0016], ["Si", 0.7833, 0.9656, 0.998], ["Si", 0.5266, 0.7295, 0.005], ["Si", 0.7346, 0.5252, 0.9971], ["N", 0.0858, 0.1003, 0.5796], ["Si", 0.3233, 0.3682, 0.6567], ["Si", 0.2821, 0.6082, 0.8875], ["Hf", 0.1015, 0.2728, 0.612], ["O", 0.1278, 0.6711, 0.6337], ["O", 0.1035, 0.1575, 0.9005], ["N", 0.9574, 0.9136, 0.7881], ["O", 0.6716, 0.766, 0.6188], ["Hf", 0.7176, 0.8079, 0.6742], ["Hf", 0.3295, 0.5556, 0.5689], ["O", 0.9943, 0.4857, 0.4758], ["O", 0.1963, 0.8628, 0.5875], ["N", 0.8935, 0.3154, 0.8864], ["O", 0.8962, 0.6321, 0.5694], ["O", 0.0453, 0.7045, 0.9634], ["Hf", 0.7936, 0.5356, 0.7202], ["N", 0.9846, 0.6817, 0.8105], ["O", 0.5203, 0.9768, 0.508], ["N", 0.2536, 0.5632, 0.9412], ["O", 0.4248, 0.0494, 0.804], ["O", 0.8025, 0.1556, 0.5945], ["N", 0.5791, 0.2348, 0.9591], ["O", 0.9972, 0.7893, 0.5142], ["N", 0.2151, 0.2529, 0.6624], ["Si", 0.6103, 0.3931, 0.6576], ["O", 0.374, 0.4311, 0.5282], ["Si", 0.903, 0.3942, 0.9345], ["O", 0.2838, 0.4751, 0.6898], ["O", 0.6357, 0.6359, 0.9848], ["Hf", 0.0349, 0.8171, 0.852], ["N", 0.6181, 0.1732, 0.718], ["O", 0.5456, 0.5311, 0.9104], ["Hf", 0.7389, 0.1873, 0.9336], ["O", 0.1363, 0.2941, 0.7408], ["Si", 0.4623, 0.0337, 0.6069], ["O", 0.0943, 0.0781, 0.7158], ["Hf", 0.5224, 0.1325, 0.8529], ["N", 0.8409, 0.1699, 0.752], ["O", 0.7406, 0.3081, 0.6639], ["O", 0.8865, 0.8598, 0.9907], ["N", 0.7537, 0.006, 0.9474], ["O", 0.1859, 0.5432, 0.776], ["O", 0.0211, 0.4816, 0.9335], ["N", 0.708, 0.1372, 0.5187], ["O", 0.2792, 0.417, 0.6106], ["N", 0.7178, 0.0689, 0.8709], ["Hf", 0.8051, 0.1488, 0.6897], ["Si", 0.5729, 0.1078, 0.493], ["N", 0.2833, 0.8461, 0.6702], ["O", 0.9459, 0.1694, 0.4975], ["O", 0.7853, 0.4786, 0.9506], ["Si", 0.7636, 0.9365, 0.8988], ["O", 0.3471, 0.2831, 0.8052], ["N", 0.3706, 0.2364, 0.8833], ["N", 0.472, 0.3136, 0.6656], ["O", 0.0328, 0.8848, 0.6423], ["Hf", 0.4694, 0.7987, 0.4905], ["O", 0.1546, 0.5965, 0.5472], ["Hf", 0.3387, 0.8705, 0.8384], ["N", 0.824, 0.9388, 0.5674], ["O", 0.9627, 0.4872, 0.7028], ["O", 0.7351, 0.3925, 0.7567], ["N", 0.3868, 0.7212, 0.8731], ["Si", 0.0329, 0.2484, 0.8693], ["Si", 0.2912, 0.3352, 0.8495], ["O", 0.4348, 0.4216, 0.451], ["Si", 0.7255, 0.06, 0.5641], ["Si", 0.1224, 0.6737, 0.7838], ["Hf", 0.8259, 0.7807, 0.5332], ["Hf", 0.1781, 0.7781, 0.5227], ["Hf", 0.2642, 0.0727, 0.9043], ["O", 0.7625, 0.7886, 0.4743], ["O", 0.1934, 0.0942, 0.7947], ["O", 0.4292, 0.9925, 0.8799], ["Hf", 0.9616, 0.6032, 0.6282], ["O", 0.9596, 0.1816, 0.6483], ["N", 0.8403, 0.3629, 0.5377], ["N", 0.5728, 0.6512, 0.4497], ["O", 0.2812, 0.0016, 0.9582], ["N", 0.1335, 0.6673, 0.8838], ["Hf", 0.5385, 0.71, 0.9116], ["O", 0.8073, 0.7176, 0.7445], ["O", 0.1931, 0.9867, 0.5212], ["O", 0.6395, 0.5095, 0.688], ["N", 0.2796, 0.7683, 0.4704], ["N", 0.8977, 0.269, 0.9658], ["N", 0.4632, 0.0458, 0.6608], ["Hf", 0.1363, 0.4645, 0.7238], ["Hf", 0.114, 0.1639, 0.5137], ["Hf", 0.0134, 0.0817, 0.7721], ["N", 0.3949, 0.3762, 0.9753], ["O", 0.362, 0.7268, 0.5404], ["O", 0.6348, 0.2164, 0.8029], ["Si", 0.9336, 0.7704, 0.7685], ["O", 0.1208, 0.1244, 0.4387], ["O", 0.7704, 0.2966, 0.4595], ["Si", 0.1032, 0.6069, 0.9316], ["O", 0.2159, 0.7761, 0.8043], ["O", 0.9001, 0.8853, 0.8854], ["N", 0.3409, 0.0861, 0.583], ["O", 0.9684, 0.1724, 0.8302], ["Si", 0.4762, 0.1701, 0.6945], ["O", 0.1107, 0.1303, 0.9899], ["O", 0.4804, 0.2253, 0.5014], ["O", 0.4655, 0.8718, 0.6113], ["O", 0.1412, 0.335, 0.8502], ["O", 0.6689, 0.8223, 0.8923], ["O", 0.6033, 0.7612, 0.5435], ["N", 0.9748, 0.4245, 0.6097], ["Si", 0.3941, 0.3395, 0.4903], ["O", 0.1178, 0.6349, 0.4285], ["Si", 0.8157, 0.246, 0.5045], ["N", 0.6058, 0.113, 0.4399], ["Si", 0.1686, 0.817, 0.639], ["O", 0.4692, 0.782, 0.9617], ["Hf", 0.9972, 0.4766, 0.5376], ["O", 0.0577, 0.7218, 0.7396], ["O", 0.3278, 0.4754, 0.864], ["O", 0.6341, 0.2811, 0.8806], ["Hf", 0.8023, 0.3407, 0.5988], ["Si", 0.4261, 0.8887, 0.6664], ["O", 0.1937, 0.932, 0.8683], ["N", 0.346, 0.1605, 0.7287], ["O", 0.5956, 0.0586, 0.5879], ["O", 0.47, 0.6272, 0.6023], ["Hf", 0.9414, 0.0164, 0.6135], ["Hf", 0.4912, 0.3614, 0.9186], ["O", 0.4514, 0.8994, 0.4382], ["Si", 0.196, 0.1859, 0.7095], ["Si", 0.6967, 0.2446, 0.7564], ["Hf", 0.7875, 0.2179, 0.8406], ["O", 0.7989, 0.9744, 0.6668], ["O", 0.8297, 0.6572, 0.6672], ["O", 0.5434, 0.8249, 0.6907], ["O", 0.1116, 0.3235, 0.5456], ["Si", 0.3264, 0.1469, 0.7814], ["O", 0.6414, 0.4235, 0.609], ["Si", 0.5476, 0.749, 0.5904], ["Si", 0.2172, 0.0089, 0.5725], ["O", 0.2612, 0.2686, 0.4737]]}, "definitions": "The barrier for holes is the channel's valence edge less the insulator's, and that for electrons is the insulator's conduction edge less the channel's. By our own rule, the glass's valence edge passes over one filled level for every 20 anions, which in oxides usually puts it 0.2 to 0.7 eV under the highest, and with nitrogen can put it further. Its conduction edge passes over up to as many empty levels that are spread over fewer than ten atoms.", "run_times": ["r²SCAN and HSE06 on the channel's crystal in our DFT code (8 atoms): 26 s on 16 vCPUs (Intel Xeon).", "melt, quench and vibrations of the glass with PET-MAD, 6 runs (115 atoms): 854 to 1,051 s each on 4 vCPUs (Intel Xeon).", "r²SCAN relaxation of the glass in our DFT code, 6 runs (115 atoms): 236 to 653 s each on 16 vCPUs (AMD EPYC, Intel Xeon).", "levels of the glass in our DFT code, once with HSE06 and twice with dielectric-dependent PBE0, 6 runs (115 atoms): 371 to 862 s each on 16 vCPUs (AMD EPYC, Intel Xeon).", "melt and quench of the insulator on the channel with PET-MAD, 10 runs (228 atoms): 1,115 to 1,429 s each on 16 vCPUs (AMD EPYC).", "r²SCAN relaxation of the stack in our DFT code, 10 runs (228 atoms): 126 to 546 s each on 16 vCPUs (AMD EPYC, Intel Xeon)."]}